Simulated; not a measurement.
{"formula": "BaZnB2O5", "space_group": "C2", "property": "effective masses", "method": {"name": "r²SCAN without spin–orbit coupling or phonons, as the bare bands' conductivity masses, averaged over each edge's carriers at 300 K", "program": "The DFT code and BoltzTraP2 26.3.1", "known_error": "We have no test on bands as narrow as its holes', whose masses depend strongly on the functional, and whose real carriers often hop as small polarons, while in our tests the electrons' masses of 12 semiconductors were 8% off HSE06's."}, "notes": ["A carrier's mass is the harmonic mean over directions.", "The distance to the next band is the least at one k-point, among the states within 0.1 eV of the edge.", "Coordinates of k are in the reciprocal axes of the conventional cell.", "The remaining notes are on the crystal's structure and ground state.", "The gap in r²SCAN is typically 20 to 30% too narrow, by our tests."], "values": {"electron_mass_mₑ": 0.53, "electron_masses_by_direction_mₑ": {"at 17° from [101]": 0.44, "along b": 0.56, "at 6° from [10−1]": 0.61}, "electron_density_of_states_mass_mₑ": 0.52, "effective_density_of_conduction_states_at_300_K_per_cm3": 9.5e+18, "conduction_bottom_at": "Γ", "distance_to_the_next_conduction_band_eV": 1.9, "hole_mass_mₑ": 3.6, "hole_masses_by_direction_mₑ": {"at 3° from [10−1]": 2.3, "along b": 2.7, "at 20° from [101]": 23}, "hole_density_of_states_mass_mₑ": 7.5, "effective_density_of_valence_states_at_300_K_per_cm3": 5.1e+20, "valence_top_at": "near k = (0.71, 0, −0.29)", "distance_to_the_next_valence_band_eV": 0.66}, "structure": {"cell": {"a": 6.281, "b": 9.171, "c": 4.164, "beta": 99}, "sites": [["Ba", "2a", 0, 0, 0], ["Zn", "2b", 0, 0.4027, 0.5], ["B", "4c", 0.1725, 0.6915, 0.3748], ["O", "2b", 0, 0.7593, 0.5], ["O", "4c", 0.1999, 0.2776, 0.7821], ["O", "4c", 0.2122, 0.5465, 0.4103]], "relaxed_in": "r²SCAN", "starting_structure": "a calculated one, made by putting other elements into a structure from the Materials Project or the Crystallography Open Database and relaxing it with the learned potential PET-OMat"}, "ground_state": {"method": "r²SCAN", "program": "dft", "energy_above_hull_meV_per_atom": 9, "magnetic_order": "none"}, "run_times": {"this_property": ["r²SCAN single point with band energies, 3 runs (9 atoms, 80 k-points): from 10 s (bands at 1 k-point) to 34 s (bands at 144 k-points) on 4 vCPUs (AMD EPYC), summing to 61 s.", "r²SCAN single point with band energies, 3 runs (9 atoms, 80 k-points): from 12 s to 16 s (both of those: bands at 320 k-points) on 16 vCPUs (AMD EPYC), summing to 42 s.", "BoltzTraP2, band interpolation and Boltzmann transport (9 atoms, 3 bands, 541 irreducible k-points): 10 s on 4 vCPUs (Intel Xeon).", "Together these used 16 vCPU-minutes."]}}